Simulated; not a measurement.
{"formula": "ScMnCu4In2", "space_group": "P4/mmm", "property": "relaxed structure and formation energy", "method": {"name": "r²SCAN", "program": "dft", "known_error": "On magnetic metals in our tests, it missed measured formation enthalpies by 0.08 eV per atom and volumes by 2% on average. Its competing phases and elements may have used any of our builds. Put on one zero, their energies agreed within 0.13 meV per atom in nine of ten, but about one magnetic run in fifty ended in another state."}, "notes": ["A learned potential took the relaxation's first steps, and DFT finished it. No distortion of lower symmetry was looked for, except any that an order of spins or orbitals brings, so the crystal may be unstable against one.", "The hull is built from a list of measured and predicted phases of these elements, in the same method. Most of those were relaxed by a learned potential and then loosely by DFT, which in a few left the potential's cell as it was.", "In our tests the cohesive energies of 22 transition metals missed by 0.4 eV per atom on average, and a compound carries its elements' errors in proportion.", "The states at the Fermi level are averaged over about 0.1 eV.", "A label such as In1 counts that element's sites, in the structure's order.", "Our list of phases has no other structure of this formula, so none was compared.", "r²SCAN can give a metal moments that are too large, or that the real one lacks, and can choose the wrong order."], "structure": {"cell": {"a": 4.452, "c": 6.247}, "sites": [["Sc", "1a", 0, 0, 0], ["Mn", "1d", 0.5, 0.5, 0.5], ["Cu", "4i", 0, 0.5, 0.2616], ["In", "1b", 0, 0, 0.5], ["In", "1c", 0.5, 0.5, 0]], "relaxed_in": "r²SCAN", "before_relaxation": {"source": "a calculated one from the Open Quantum Materials Database", "space_group": "P4/mmm", "cell": {"a": 4.46, "c": 6.246}, "sites": [["Sc", "1a", 0, 0, 0], ["Mn", "1d", 0.5, 0.5, 0.5], ["Cu", "4i", 0, 0.5, 0.2622], ["In", "1b", 0, 0, 0.5], ["In", "1c", 0.5, 0.5, 0]]}}, "values": {"formation_energy_eV_per_atom": -0.181, "energy_above_hull_meV_per_atom": 70, "cohesive_energy_eV_per_atom": 3.64, "band_gap_eV": 0.0, "states_at_fermi_level_per_eV_per_atom": 0.32, "unenhanced_sommerfeld_coefficient_mJ_per_K2_per_mol_of_atoms": 0.75, "density_g_per_cm3": 7.83, "volume_Å3_per_atom": 15.48, "magnetic_order": "ferromagnetic", "kind_of_order_is_decided_in_this_method": true, "net_moment_μB_per_formula_unit": 3.99, "dimensions_of_bonding": 3, "is_polar": false, "nearest_neighbours_Å": {"Cu–In": 2.68, "Mn–Cu": 2.68, "Sc–Cu": 2.76}, "neighbours": {"Sc": "8 Cu at 2.76 Å and 6 In (2 at 3.12 and 4 at 3.15 Å)", "Mn": "8 Cu at 2.68 Å and 6 In (2 at 3.12 and 4 at 3.15 Å)", "Cu": "2 Mn at 2.68 Å, 4 In (2 at 2.68 and 2 at 2.76 Å), 2 Sc at 2.76 Å and 5 Cu (1 at 2.98 and 4 at 3.15 Å)", "In1": "8 Cu at 2.68 Å, 2 Sc at 3.12 Å and 4 Mn at 3.15 Å", "In2": "8 Cu at 2.76 Å, 2 Mn at 3.12 Å and 4 Sc at 3.15 Å"}, "lowest_mixture_of_other_formulas": [{"formula": "ScCu4In", "space_group": "F-43m", "share_of_atoms": 0.6, "formation_energy_eV_per_atom": -0.3, "structure_is_from": "the Materials Project"}, {"formula": "Mn2Cu", "space_group": "I4/mmm", "share_of_atoms": 0.188, "formation_energy_eV_per_atom": -0.118, "structure_is_from": "our own calculations"}, {"formula": "CuIn2", "space_group": "Fm-3m", "share_of_atoms": 0.113, "formation_energy_eV_per_atom": -0.078, "structure_is_by_analogy": true}, {"formula": "ScIn3", "space_group": "Pm-3m", "share_of_atoms": 0.1, "formation_energy_eV_per_atom": -0.396, "structure_is_from": "the Materials Project"}], "energy_above_that_mixture_meV_per_atom": 70}, "notes_on_the_results": {"notes": ["The formation energy is relative to hcp Sc (ferromagnetic in r²SCAN, unlike the real metal; the moments lower that metal by about 40 meV per Sc atom), antiferromagnetic δ-Mn (lower in r²SCAN than its usual form), fcc Cu and tetragonal In."]}, "run_times": {"relaxation_and_ground_state": ["The learned potential PET-OMat, first guess at the structure, which DFT may not use (8 atoms): 10 s on 4 vCPUs (AMD EPYC).", "r²SCAN single point, 7 runs (spin-polarised): from 8 s (8 atoms, 72 k-points) to 35 s (8 atoms, 784 k-points) on 4 vCPUs, summing to 2.8 min.", "r²SCAN single point, 5 runs (spin-polarised): from 11 s (16 atoms, 128 k-points, light settings) to 52 s (32 atoms, 196 k-points) on 16 vCPUs, summing to 2.2 min.", "r²SCAN relaxation, 2 runs (spin-polarised): 13 s (8 atoms, 294 k-points, 4 steps) and 17 s (16 atoms, 150 k-points, 5 steps) on 16 vCPUs (AMD EPYC).", "r²SCAN single point with band energies (8 atoms, 784 k-points, bands at 186 k-points, spin-polarised): 34 s on 16 vCPUs (AMD EPYC).", "Together these used 65 vCPU-minutes."]}}